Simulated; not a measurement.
{"formula": "Au2InGaTe4", "space_group": "I-4", "property": "orbital make-up of the electronic states", "method": {"name": "r²SCAN+rVV10, with Löwdin's projections of the states", "program": "our DFT code", "known_error": "In our tests on 61 crystals, our DFT code and VASP agreed within 0.05 eV on a centre and 1 point on a share nine times in ten, but another choice of orbitals often changes a share by 10 to 60% of itself, and typically moves a centre by 0.1 eV, or by 0.3 for an early metal's d and 0.7 for a metal's p."}, "notes": ["Our DFT code projects the states on free atoms' orbitals, made orthogonal by Löwdin's method, and our own script averages over energy, so counts and shares are approximate.", "A shell's centre is the mean energy of the middle 80% of its filled states, over all its element's atoms, and its marks are the means around their 10% and 90% points. Its count includes its share of the bonds, so a formally empty shell has one too.", "Energies are from the Fermi level, and states are counted down to −12 eV, or −17 for In 5s, In 5p, Ga 4s, Ga 4p, Te 5s and Te 5p. A shell may have gaps between its marks, so its centre is a mean and needn't be a level. Weight in a distant band can pull a mark far out, and the centre too.", "Densities of states are of both spins, and are converged to about 5%, except beside narrow peaks and in dips. Those at the Fermi level are averaged over about 0.1 eV, so beside a steep edge they take in its tail.", "The rest of the states lies in shells that aren't named, such as most elements' outer s, or in no orbital, as between the atoms. Most metals' empty p shells aren't projected on, so their neighbours' counts and shares take in part of that weight.", "These states are calculated without spin–orbit coupling, which would split Au 5d, In 5p and Te 5p."], "caution": "The crystal's structure or ground state is in some doubt; see the notes after the results.", "structure": {"cell": {"a": 6.31, "c": 12.518}, "sites": [["Au", "2a", 0, 0, 0], ["Au", "2c", 0, 0.5, 0.25], ["In", "2b", 0, 0, 0.5], ["Ga", "2d", 0, 0.5, 0.75], ["Te", "8g", 0.2377, 0.2486, 0.8697]], "relaxed_in": "r²SCAN+rVV10", "starting_structure": "a calculated one from the Open Quantum Materials Database"}, "values": {"filled_shells": {"Au 5d": {"electrons_per_atom": 9.8, "centre_eV": -4.07, "lower_mark_eV": -5.2, "upper_mark_eV": -1.9}, "In 5s": {"electrons_per_atom": 1.2, "centre_eV": -6.49, "lower_mark_eV": -11.4, "upper_mark_eV": -3.0}, "In 5p": {"electrons_per_atom": 1.7, "centre_eV": null, "lower_mark_eV": null, "upper_mark_eV": -1.6}, "Ga 4s": {"electrons_per_atom": 1.2, "centre_eV": -7.5, "lower_mark_eV": -12.5, "upper_mark_eV": -3.5}, "Ga 4p": {"electrons_per_atom": 1.9, "centre_eV": null, "lower_mark_eV": null, "upper_mark_eV": -1.9}, "Te 5s": {"electrons_per_atom": 1.7, "centre_eV": -11.94, "lower_mark_eV": -12.7, "upper_mark_eV": -7.4}, "Te 5p": {"electrons_per_atom": 4.3, "centre_eV": -3.45, "lower_mark_eV": -6.1, "upper_mark_eV": -1.0}}, "states_at_the_fermi_level_per_eV_per_atom": 0.003, "mean_states_per_eV_per_atom_in_ranges_from_the_fermi_level": {"−1.5 to 0 eV": 0.43, "−0.3 to 0 eV": 0.083, "0 to 0.3 eV": 0.001, "0 to 1.5 eV": 0.17}, "shares_at_the_fermi_level_percent": {"Te 5p": 72, "Au 5d": 22, "In 5p": 1, "Te 5s": 1, "Ga 4p": 1, "the rest": 4}, "states_at_the_fermi_level_per_eV_per_atom_of_its_element": {"Au 5d": 0.002, "In 5s": 0.0, "In 5p": 0.0, "Ga 4s": 0.0, "Ga 4p": 0.0, "Te 5s": 0.0, "Te 5p": 0.004}}, "ground_state": {"method": "r²SCAN+rVV10", "program": "our DFT code", "energy_above_hull_meV_per_atom": 41, "magnetic_order": "none"}, "notes_on_the_results": {"notes": ["Part of In 5p lies far down, among the s bands, which pull its lower mark down to −12.1 eV, and can pull its centre too, which comes out at −5.01 eV, so neither is given as a value.", "Part of Ga 4p lies far down, among the s bands, which pull its lower mark down to −12.0 eV, and can pull its centre too, which comes out at −5.33 eV, so neither is given as a value.", "Within 1.5 eV of the Fermi level the density of states, per eV and atom and averaged over about 0.1 eV, is highest (0.81) at the lower end of that range. Unaveraged, it is under 0.002, as in a gap or a very light band, from about −0.03 to +0.28 eV.", "The remaining notes are on the crystal's structure and ground state.", "The ground state's bands, in r²SCAN+rVV10, touch or overlap only slightly, and that functional can close a real gap."]}, "run_times": {"this_property": ["Our DFT code, r²SCAN+rVV10 single point with density of states (8 atoms, 7×7×7 k-mesh, 12×12×12 k-mesh for the density of states): 59 s on 16 vCPUs (AMD EPYC)."]}}